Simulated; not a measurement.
{"formula": "Ag3ScSb3Se8", "space_group": "R-3m", "property": "relaxed structure and formation energy", "method": {"name": "r²SCAN", "program": "dft", "known_error": "On compounds other than oxides and halides in our tests, it missed measured formation enthalpies by 0.06 eV per atom and volumes by 1.6% on average. Its competing phases and elements may have used any of our builds. Put on one zero, their energies agreed within 0.13 meV per atom in nine of ten, but about one magnetic run in fifty ended in another state."}, "notes": ["A learned potential took the relaxation's first steps, and DFT finished it. No distortion of lower symmetry was looked for, except any that an order of spins or orbitals brings, so the crystal may be unstable against one.", "The values with spin–orbit coupling rest on a further run, with no atom moved. All the others leave it out.", "The hull is built from a list of measured and predicted phases of these elements, in the same method. Most of those were relaxed by a learned potential and then loosely by DFT, which in a few left the potential's cell as it was.", "In our tests the cohesive energies of 22 transition metals missed by 0.4 eV per atom on average, and a compound carries its elements' errors in proportion.", "The states at the Fermi level are averaged over about 0.1 eV.", "A label such as Se1 counts that element's sites, in the structure's order.", "Our list of phases has no other structure of this formula, so none was compared."], "structure": {"cell": {"a": 8.053, "c": 19.537}, "sites": [["Ag", "9d", 0.5, 0, 0.5], ["Sc", "3a", 0, 0, 0], ["Sb", "9e", 0.5, 0, 0], ["Se", "6c", 0, 0, 0.2475], ["Se", "18h", 0.1609, 0.8391, 0.0811]], "relaxed_in": "r²SCAN", "before_relaxation": {"source": "a calculated one from the Alexandria database", "space_group": "R-3m", "cell": {"a": 8.095, "c": 19.747}, "sites": [["Ag", "9d", 0.5, 0, 0.5], ["Sc", "3a", 0, 0, 0], ["Sb", "9e", 0.5, 0, 0], ["Se", "6c", 0, 0, 0.247], ["Se", "18h", 0.1603, 0.8397, 0.0808]]}}, "values": {"formation_energy_eV_per_atom": -0.502, "energy_above_hull_meV_per_atom": 20, "cohesive_energy_eV_per_atom": 3.2, "band_gap_eV": 0.0, "states_at_fermi_level_per_eV_per_atom": 0.25, "unenhanced_sommerfeld_coefficient_mJ_per_K2_per_mol_of_atoms": 0.6, "density_g_per_cm3": 6.2, "volume_Å3_per_atom": 24.39, "magnetic_order": "none", "formation_energy_with_spin_orbit_eV_per_atom": -0.496, "band_gap_with_spin_orbit_eV": 0.0, "states_at_fermi_level_with_spin_orbit_per_eV_per_atom": 0.26, "dimensions_of_bonding": 3, "is_polar": false, "nearest_neighbours_Å": {"Sc–Se": 2.75, "Ag–Se": 2.81, "Sb–Se": 2.85}, "neighbours": {"Ag": "6 Se (2 at 2.81 and 4 at 2.83 Å) [AgSe₆ octahedron, angles 87 to 93°]", "Sc": "6 Se at 2.75 Å [ScSe₆ octahedron]", "Sb": "6 Se (4 at 2.85 and 2 at 2.87 Å) [SbSe₆ octahedron, angles 86 to 94°]", "Se1": "3 Ag at 2.81 Å and 3 Sb at 2.87 Å", "Se2": "1 Sc at 2.75 Å, 2 Ag at 2.83 Å and 2 Sb at 2.85 Å"}, "lowest_mixture_of_other_formulas": [{"formula": "AgSbSe2", "space_group": "C2/c", "share_of_atoms": 0.711, "formation_energy_eV_per_atom": -0.242, "structure_is_by_analogy": true}, {"formula": "Sc2Se3", "space_group": "Fddd", "share_of_atoms": 0.167, "formation_energy_eV_per_atom": -1.97, "structure_is_from": "the Materials Project"}, {"formula": "AgSe2", "space_group": "Pnnm", "share_of_atoms": 0.067, "formation_energy_eV_per_atom": -0.088, "structure_is_by_analogy": true}, {"formula": "Sb2Se3", "space_group": "Pnma", "share_of_atoms": 0.056, "formation_energy_eV_per_atom": -0.287, "structure_is_from": "the Materials Project"}], "energy_above_that_mixture_meV_per_atom": 20}, "notes_on_the_results": {"notes": ["Through its 6 Se, Ag shares edges with 4 Ag, 2 Sc and 4 Sb, and corners with 6 Sb. Through its 6 Se, Sc shares edges with 6 Ag and 6 Sb. Through its 6 Se, Sb shares edges with 4 Ag, 2 Sc and 4 Sb, and corners with 6 Ag.", "The formation energy is relative to fcc Ag, hcp Sc (ferromagnetic in r²SCAN, unlike the real metal; the moments lower that metal by about 40 meV per Sc atom), rhombohedral Sb and trigonal Se.", "No lower state came from starting with parallel spins."]}, "run_times": {"relaxation_and_ground_state": ["The learned potential PET-MAD, first guess at the structure, which DFT may not use (15 atoms): 12 s on 4 vCPUs (AMD EPYC).", "r²SCAN single point, 5 runs (15 atoms): from 8 s (108 k-points, light settings) to 26 s (108 k-points, spin-polarised, light settings) on 4 vCPUs (AMD EPYC), summing to 88 s.", "r²SCAN relaxation (15 atoms, 5×5×5 k-mesh, 5 steps): 13 s on 16 vCPUs (AMD EPYC).", "r²SCAN single point with band energies (15 atoms, 5×5×5 k-mesh, bands at 65 k-points): 15 s on 16 vCPUs (AMD EPYC).", "r²SCAN single point with density of states (15 atoms, 4×4×4 k-mesh, 8×8×8 k-mesh for the density of states): 11 s on 16 vCPUs (AMD EPYC).", "r²SCAN+SOC single point with density of states (15 atoms, 4×4×4 k-mesh, 8×8×8 k-mesh for the density of states): 45 s on 16 vCPUs (AMD EPYC).", "Together these used 29 vCPU-minutes."]}}